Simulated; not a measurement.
{"property": "capture of carriers at a defect's level", "host": "bixbyite Y₂O₃", "formula": "Y2O3", "space_group": "Ia-3", "defect": "Bi on a site of Y", "symbol": "Bi_Y", "level": "(-2/-3)", "lies_on": "site 2 of Y's 2 kinds (6 O at a mean 2.28 Å in the crystal)", "series": ["Capture at the levels of Bi_Y in bixbyite Y₂O₃", "Capture at the (-2/-3) level of Bi_Y in bixbyite Y₂O₃, alone and with a neighbouring defect", "Capture at the (-2/-3) level of defects on a site of Y in bixbyite Y₂O₃", "Capture at the (-2/-3) level of Bi on a cation's site, in several hosts"], "method": "Every value is calculated by DFT, and not measured, in our plane-wave PAW DFT code. Each is under its method's name: the screened hybrid HSE06; DD-r²SCAN, which is r²SCAN with a share of 1/ε∞ = 0.267 of unscreened exact exchange; the middle-range hybrid HISS; or plain r²SCAN, whose gap is too narrow. The cell has 160 sites, on r²SCAN's lattice, with one mean-value k-point and smooth cutoffs centred on 510 eV (HSE06 and HISS) and 540 eV (DD-r²SCAN and r²SCAN). Each charge's start came from a search of many sites, shapes and spins in r²SCAN and HSE06. HSE06 relaxed those starts. To find two states that a downhill path joins, one charge's structure is then given the other charge and relaxed. Each method relaxed both states at those spins, and followed each along the line through the minima, with closed shells kept unpolarised. Lower electronic states were searched for at both minima's structures, and not at the other points. The points take a looser SCF tolerance than the default, which moved a test's energy by under 0.2 meV. Where the carrier leaves its orbital on the defect, the difference of the two curves is extended as a straight line. Levels have Kumagai and Oba's correction (Phys. Rev. B 89, 195205), and count from that method's own band edges. The ions beyond the cell are added, as a second vibration that a point charge displaces, to the relaxation energies, Huang–Rhys factors, light, barriers and cross-sections. Cross-sections follow Alkauskas, Yan and Van de Walle (Phys. Rev. B 90, 075202), on each method's anharmonic curves. All take HSE06's electron–phonon coupling with the bands within 26 meV of the edge, uncorrected for the cell's charge, and a point charge's Sommerfeld factor at HSE06's harmonic mean mass. That analysis is by our own code. There is no spin–orbit coupling, dispersion term, vibrational entropy or narrowing of the gap by vibrations.", "lab_check": {"result": "This kind missed most of the marks that were set before it was compared with measurements. Only its levels passed. The figures are HSE06's, mostly for Si, Ge and GaN, and no gate oxide or silicon nitride was checked.", "levels": "Passed in HSE06 and DD-r²SCAN, and missed in the other two. 55 of 57 were found, and missed by 0.13 eV on average (10% of the gap), and by up to 0.67. DD-r²SCAN's missed by 0.13, HISS's by 0.18 and r²SCAN's by 0.28. Differences within a host missed by 0.14 eV, which is 90% of their mean size, though those over 0.2 eV had the right sign in 93% of pairs. The only three in oxides (Ga₂O₃ and ZnO) were all about 0.4 eV too shallow (34 to 71% of their depth). HSE06's gaps of GaN and AlN are 8% too narrow, and the other hybrids' 5 to 16% too wide. Oxides' gaps may be further off.", "relaxation_energies": "Missed. 20 were too large by 0.17 eV on average (53% of the measured mean), as an offset and not a factor, and the other hybrids' were larger still. In GaN about 0.07 eV of that comes from how the measured ones are defined. Changes within a host were good to 28%, and those over 0.1 eV had the right sign in 96% of pairs. Ten phonon energies were 37% too low, largely as they leave out the ions beyond the cell.", "light": "Missed. All 16 energies were too low, by 0.45 eV on average (17%; DD-r²SCAN's missed by 12% and HISS's by 11%) and by up to 1.3 in ZnO, though changes over 0.2 eV within a host all had the right sign. Ten widths in GaN were within 11% on average, but their order was unreliable.", "cross_sections": "Missed badly. 30 of 44 got a value. The 16 that release under three times their relaxation energy were off by a median factor of 10, and by up to 10⁵. The other 14 were off by a median factor of about 6,000, and by up to 10¹⁰ or more, nearly all too low, as were all 7 at attractive centres.", "barriers": "Missed. The cross-sections' own had a value for only 11, which missed by 0.02 eV on average, or as much as their size. Of the 16 classical barriers on the curves, 8 were under 0.1 eV, and the rest were 0.12 to 2.3 eV. So a high barrier or a small cross-section here doesn't show that the real capture is slow."}, "known_error": "A random sample, of 69 levels of 25 defects, was repeated in HSE06 in a cell about twice as large, at one k-point. In gaps over 2 eV the levels moved by 0.3% of the gap on average, the relaxation energies by 1.5% of their mean and the barriers by 5% of theirs. In narrower gaps those were 1.3%, 7% and 27%, the last mostly in a few cases. Cross-sections typically moved under twofold, but at worst by over 10⁵ (in Ge). By the later, fuller set of those repeats, about one in nine distances between the minima, and one in seven Huang–Rhys factors, moved by 10% or more. Searching 26 crossings in all coordinates changed their barriers by about 20% of their mean, and lowered 5 by over 0.1 eV. In a small cell, VASP's HSE06 repeated 172 sums of the two relaxation energies to 0.3% of their mean in the wider gaps, and to 0.5% in the narrower. In one more it ended in another electronic state, and was 55% higher. A barrier that rests on an extended curve is rough. Searching 47 defects again, with three times the random moves, found a state that was over 0.1 eV lower at 5 of their 154 stable charges (3%), all in oxides.", "definitions": "Q is the mass-weighted distance along the straight line from the higher charge's minimum (x = 0) to the lower's (x = 1). A charge's relaxation energy is its energy at the other's structure above its own minimum. Its phonon energy is from the cell's curvature along Q about that minimum, and its Huang–Rhys factor counts the phonons in its relaxation. A barrier on the curves is the least classical energy at which the two states meet, with the carrier at its band's edge. Tunnelling or a crossing off the line can make a real activation energy far lower, and a repulsive centre's field adds to it. Marcus's is (released − λ)²/4λ, for the mean relaxation energy λ, where the two are within twofold. A capture is inverted if it releases more than the final charge's relaxation energy. Light's energies are vertical ones, between the level and that band's edge. They're given where they lie in the gap and both charges keep the carrier on the defect, and don't show that it glows. A width is at half height, for a Gaussian. It takes one vibration along the line for all those in the cell, and so is narrower than they would give wherever soft and stiff ones both take part. A cross-section is for direct capture by many phonons alone, into one final structure, and is the coefficient over √(3kT/m), with the density-of-states mass. It leaves out capture through excited or hydrogen-like states, other vibrations, Auger capture and light, so a real one can be far larger. The carrier is taken to be in its band, though many oxides trap holes by themselves. A host's atom between the sites, with an empty site beside it, has sometimes just swung aside by about 1 Å, with its bonds whole. A small v is a vacancy.", "notes_with_values_in_HSE06_unless_they_name_another_method": ["In this host HSE06 traps a hole with no defect, about 0.13 eV from its band's edge. So a defect binds one only by as much as its level is deeper than that.", "Some of these results are doubtful; see the notes after them."], "band_gap_eV": {"HSE06": 5.66, "DD-r²SCAN": 6.82, "HISS": 6.42, "r²SCAN": 4.67}, "level_above_valence_band_eV": {"HSE06": 5.68, "DD-r²SCAN": 6.38, "HISS": 6.38, "r²SCAN": 4.89}, "distance_between_the_minima_u½Å": {"HSE06": 4.9, "DD-r²SCAN": 5.13, "HISS": 5.02, "r²SCAN": 5.05}, "longest_move_of_an_atom_Å": {"HSE06": 0.4, "DD-r²SCAN": 0.42, "HISS": 0.41, "r²SCAN": 0.41}, "part_of_each_relaxation_energy_from_ions_beyond_the_cell_eV": 0.29, "states": [{"charge": -2, "net_spin_μB": 0, "structure_in_HSE06": "One Bi lies 0.71 Å from a 6-fold site of Y, with 4 O at 2.24 to 2.71 Å.", "relaxation_energy_eV": {"HSE06": 1.51, "DD-r²SCAN": 1.63, "HISS": 1.64, "r²SCAN": 1.45}, "phonon_energy_meV": {"HSE06": 22, "DD-r²SCAN": 22, "HISS": 23, "r²SCAN": 21}, "Huang_Rhys_factor": {"HSE06": 59.0, "DD-r²SCAN": 64.0, "HISS": 63.0, "r²SCAN": 59.0}}, {"charge": -3, "net_spin_μB": 1, "structure_in_HSE06": "One Bi lies 0.93 Å from a 6-fold site of Y, with 3 O at 2.30 to 2.55 Å.", "relaxation_is_a_rough_one_from_an_extended_curve_in": "HSE06, DD-r²SCAN, HISS and r²SCAN", "relaxation_energy_eV": {"HSE06": 1.34, "DD-r²SCAN": 1.4, "HISS": 1.33, "r²SCAN": 1.25}, "phonon_energy_meV": {"HSE06": 19, "DD-r²SCAN": 20, "HISS": 20, "r²SCAN": 18}, "Huang_Rhys_factor": {"HSE06": 58.0, "DD-r²SCAN": 61.0, "HISS": 56.0, "r²SCAN": 56.0}}], "electron_capture": {"reaction": "Bi_Y(-2) + e⁻ → Bi_Y(-3)", "centre": "repulsive", "energy_released_eV": {"HSE06": -0.02, "DD-r²SCAN": 0.43, "HISS": 0.04, "r²SCAN": -0.22}, "barrier_rests_on_an_extended_curve_in": "HSE06", "Marcus's_barrier_eV": {"HSE06": 0.37, "DD-r²SCAN": 0.19, "HISS": 0.35, "r²SCAN": 0.46}, "absorbed_light_that_frees_the_carrier_eV": {"HSE06": 1.49, "DD-r²SCAN": 2.07, "HISS": 1.68, "r²SCAN": 1.23}, "direct_multiphonon_cross_section_at_300_K_cm²": {"HSE06": "under 1e-24", "DD-r²SCAN": 2.2e-22, "HISS": "under 1e-24", "r²SCAN": "under 1e-24"}, "in_HSE06": {"coupling_eV_per_u½Å": 0.0052, "coupling_taken_at": "Bi_Y(-3)", "Sommerfeld_factor_at_300_K": 0.00042}}, "hole_capture": {"reaction": "Bi_Y(-3) + h⁺ → Bi_Y(-2)", "centre": "attractive", "energy_released_eV": {"HSE06": 5.68, "DD-r²SCAN": 6.38, "HISS": 6.38, "r²SCAN": 4.89}, "barrier_rests_on_an_extended_curve_in": "HSE06, DD-r²SCAN, HISS and r²SCAN", "barrier_on_the_curves_eV": {"HSE06": "over 2.5", "DD-r²SCAN": "over 2.5", "HISS": "over 2.5", "r²SCAN": "over 2.5"}, "Marcus's_barrier_eV": {"HSE06": "over 2.5", "DD-r²SCAN": "over 2.5", "HISS": "over 2.5", "r²SCAN": 2.33}, "emitted_light_eV": {"HSE06": 4.17, "DD-r²SCAN": 4.75, "HISS": 4.74, "r²SCAN": 3.44}, "its_width_at_0_K_eV": {"HSE06": 0.5, "DD-r²SCAN": 0.51, "HISS": 0.51, "r²SCAN": 0.48}, "doubts_on_the_cross_section": "In HSE06 the capture releases over three times its relaxation energy, where one vibration gives far too little, and other routes usually take over. An attractive centre often captures much faster through its hydrogen-like states.", "direct_multiphonon_cross_section_at_300_K_cm²": {"HSE06": "under 1e-24", "DD-r²SCAN": "under 1e-24", "HISS": "under 1e-24", "r²SCAN": "under 1e-24"}, "in_HSE06": {"coupling_eV_per_u½Å": 0.011, "coupling_taken_at": "Bi_Y(-3)", "Sommerfeld_factor_at_300_K": 60.0}}, "agreement_between_methods": {"the_level_lies": {"outside the gap": "HSE06 and r²SCAN", "in the gap's upper half": "DD-r²SCAN and HISS"}, "the_lower_barrier_on_the_curves_is": {"the electron's": "HSE06, DD-r²SCAN, HISS and r²SCAN"}, "the_electron's_capture_is": {"not inverted": "HSE06, DD-r²SCAN, HISS and r²SCAN"}, "the_hole's_capture_is": {"inverted": "HSE06, DD-r²SCAN, HISS and r²SCAN"}, "range_of_λ_among_the_hybrids_as_percent_of_its_mean": 6}, "atoms_in_HSE06": {"orbital_that_takes_the_carrier": "By Löwdin's projections at x = 0.5 and one k-point, which can make like atoms differ, it has 39% on Bi1 (mostly p), 8% on O2 (mostly p), 6% on Y2 (mostly d) and 5% on O4 (mostly p), and 3% on the half of the atoms that is furthest from the defect.", "bonds_and_near_distances_that_change_most_Å_from_-2_to_-3": ["O2–Bi1 2.270 → 2.549", "Y4–O4 2.302 → 2.191", "O2–Y5 2.190 → 2.113", "O1–Bi1 2.236 → 2.296", "O2–Y3 2.292 → 2.236", "Y6–O5 2.283 → 2.232"], "columns": "atom | place at x = 0, in Å from the defect's middle | move to x = 1, in Å | moments at x = 0 and 1, in μB | Bader charges likewise", "nearest_atoms": ["Bi1 | 0.00 0.00 0.00 | -0.06 0.24 0.13 | 0.00 0.41 | 0.75 0.18", "O1 | 1.29 0.63 -1.71 | 0.00 -0.03 0.02 | 0.00 0.03 | -1.43 -1.43", "O2 | 1.27 -1.64 0.93 | 0.06 -0.11 0.00 | 0.00 0.09 | -1.43 -1.43", "O3 | -1.55 1.07 1.58 | -0.05 0.09 0.18 | 0.00 0.03 | -1.44 -1.43", "O4 | -1.73 1.24 -1.67 | -0.30 0.10 -0.25 | 0.00 0.06 | -1.47 -1.48", "Y1 | 2.52 -0.40 2.30 | -0.04 -0.01 -0.04 | 0.00 0.03 | 2.20 2.19", "Y2 | -2.77 2.19 0.05 | 0.05 -0.02 -0.03 | 0.00 0.08 | 2.23 2.20", "Y3 | -0.12 -2.80 2.34 | 0.01 0.00 -0.05 | 0.00 0.01 | 2.23 2.22", "Y4 | -2.71 -0.43 -2.92 | -0.04 -0.02 -0.04 | 0.00 0.01 | 2.24 2.23", "Y5 | 2.58 -3.14 0.02 | 0.02 -0.02 -0.01 | 0.00 0.01 | 2.23 2.21", "O5 | -3.83 3.39 -1.58 | -0.01 0.04 0.02 | 0.00 0.00 | -1.49 -1.48", "Y6 | -5.05 4.85 -0.32 | 0.01 -0.01 0.01 | 0.00 0.00 | 2.22 2.22"]}, "curves_in_HSE06": {"columns": "x | Q in u½Å | the cell's energy in eV above its own minimum, of Bi_Y(-2) | of Bi_Y(-3). Brackets mark a point that the curve leaves out, as one charge's electrons are changing their state there or before it, and a dash one that wasn't obtained.", "points": ["-1.28 | -6.30 | 2.602 | (3.237)", "-0.96 | -4.69 | 1.409 | (2.066)", "-0.64 | -3.14 | 0.613 | (1.290)", "-0.33 | -1.60 | 0.153 | (0.846)", "0.00 | 0.00 | 0.000 | (0.685)", "0.25 | 1.23 | 0.084 | (0.532)", "0.50 | 2.45 | 0.325 | 0.257", "0.75 | 3.68 | 0.706 | 0.066", "1.00 | 4.90 | 1.213 | 0.000", "1.36 | 6.69 | 2.150 | 0.144", "1.75 | 8.56 | 3.338 | 0.596", "2.15 | 10.53 | 4.779 | 1.391", "2.58 | 12.66 | (6.530) | 2.595"]}, "host_crystal": {"primitive_cell_Å": ["5.3045 5.3045 5.3045", "5.3045 -5.3045 -5.3045", "-5.3045 5.3045 -5.3045"], "supercell_matrix": [[-1, 1, 0], [0, -1, 1], [1, 2, 1]], "nearest_image_Å": 15, "means_over_directions_in_r²SCAN": {"optical_permittivity": 3.75, "static_permittivity": 12.8, "mean_longitudinal_optical_phonon_meV": 74}, "masses_of_one_band_and_valley_in_HSE06": {"electron": {"density_of_states": 0.52, "harmonic_mean": 0.52}, "hole": {"density_of_states": 2.9, "harmonic_mean": 2.5}}}, "notes_on_the_results": {"notes_with_values_in_HSE06_unless_they_name_another_method": ["This Bi_Y(-3) lies 0.06 eV above the lowest that was found at that charge, which lies on site 1 of Y's 2 kinds (6 O at a mean 2.28 Å in the crystal). The level between the two charges' lowest states, which needs a change of site, is at 5.62 eV from the valence band's edge.", "Bi_Y(-3) is never the lowest charge (a negative U), by at least 0.21 eV: -2 and -4 are equal at 5.41 eV from the valence band's edge, though their lowest states and its own aren't all on one kind of site.", "When the lowest Bi_Y(-3) was given a hole, it relaxed to a state 0.13 eV above the lowest Bi_Y(-2), which lies on site 2 of Y's 2 kinds (6 O at a mean 2.28 Å in the crystal).", "In HSE06 and r²SCAN the level lies outside the gap, so one of the two charges would give up its carrier to a band.", "With no defect, this host traps electrons in HSE06, and this level is little deeper than that, if at all. "]}, "run_times": ["HSE06 relaxation and search for lower electronic states in our DFT code, 4 runs (160 atoms): 30 to 49 s each on one H100.", "HSE06 in our DFT code: both charges' relaxations, the points of both curves, and the searches for lower electronic states (160 atoms): 254 s on one H100.", "HSE06 relaxation of the perfect supercell, and band edges in the primitive cell, in our DFT code (160 atoms): 20 s on one H200.", "HSE06 electron–phonon couplings with the band edges in our DFT code (160 atoms): 216 s on one H100.", "DD-r²SCAN in our DFT code: both charges' relaxations, the points of both curves, and the searches for lower electronic states (160 atoms): 380 s on one H100.", "DD-r²SCAN relaxation of the perfect supercell, and band edges in the primitive cell, in our DFT code (160 atoms): 20 s on one H200.", "HISS in our DFT code: both charges' relaxations, the points of both curves, and the searches for lower electronic states (160 atoms): 389 s on one H100.", "HISS relaxation of the perfect supercell, and band edges in the primitive cell, in our DFT code (160 atoms): 37 s on one H200.", "r²SCAN in our DFT code: both charges' relaxations, the points of both curves, and the searches for lower electronic states (160 atoms): 1,643 s on 32 vCPUs (AMD EPYC 9755).", "r²SCAN relaxation of the perfect supercell, and band edges in the primitive cell, in our DFT code (160 atoms): 18 s on 32 vCPUs (AMD EPYC)."]}